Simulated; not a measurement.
{"formula": "EuO", "space_group": "Fm-3m", "property": "the elastic constants, and the bulk, shear and Young's moduli", "method": {"name": "small strains, starting from the crystal as relaxed in LDA", "program": "our DFT code", "run_in": "LDA", "as_run": ["Our DFT code strained the relaxed crystal, in LDA."], "in_general": "The cell is strained slightly along each independent direction, its atoms are relaxed, and the elastic constants are read from the stresses, in the ground state's own method and magnetic order. The moduli are Hill's means for a dense polycrystal at 0 K. They say how a perfect crystal gives at first, and nothing of when it yields or breaks. Our DFT code, VASP or ABINIT gives the forces and stresses, and our own scripts fit the constants to them. Outside our DFT code they also relax the atoms, and they correct VASP's stress for its cutoff.", "caveats": ["The ground state's runs didn't search the filling of the open d or f shell, so a state of lower energy, perhaps with a gap, may have been missed."]}, "notes": ["Our DFT code strained the relaxed crystal, in LDA."], "values": {"bulk_modulus_in_GPa": 128, "shear_modulus_in_GPa": 78, "Young's_modulus_in_GPa": 195}, "structure": {"cell": {"a": 4.904}, "sites": [["Eu", "4a", 0, 0, 0], ["O", "4b", 0.5, 0.5, 0.5]], "relaxed_in": "LDA", "starting_structure": "a measured one from the Crystallography Open Database"}, "notes_on_the_results": {"notes": ["Elastic constants in GPa (atoms relaxed under strains of about 2%): C₁₁ = 277, C₁₂ = 53.5, C₄₄ = 61.4.", "A polycrystal, by Hill's mean: bulk modulus 128 GPa, shear modulus 78.1 GPa, Young's modulus 195 GPa, Poisson's ratio 0.25."]}, "run_times": {"this_calculation": ["Our DFT code, LDA relaxation in a fixed cell for the elastic constants, 2 runs (2 atoms, 24×24×24 k-mesh, spin-polarised, 1 step): 14 to 20 s each on 16 vCPUs (Intel Xeon).", "Our DFT code, LDA relaxation in a fixed cell for the elastic constants (2 atoms, 24×24×24 k-mesh, spin-polarised, 1 step): 33 s on 4 vCPUs (Intel Xeon).", "Together these used 11 vCPU-minutes."]}}